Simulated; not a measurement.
{"formula": "Rb3LiPu2S6", "space_group": "C2/m", "property": "refractive index and optical absorption", "method": {"name": "r²SCAN+rVV10 by independent particles, moved to HSE06's gap, without excitons, local fields, phonons or spin–orbit coupling", "program": "dft", "known_error": "We have no test on magnets, and in our tests on 54 other crystals with direct gaps over 1.2 eV, it missed the refractive index measured below the gap by 3% on average."}, "notes": ["Spin–orbit coupling, which is left out, splits a partly filled f shell, and may change the gap and this spectrum markedly.", "The onsets share the error of HSE06's gap. We have no test on such magnets, and in our tests on four magnetic dioxides of actinides HSE06 missed the measured gap by 0.3 eV on average.", "Coordinates of k are in the reciprocal axes of the conventional cell.", "The remaining notes are on the crystal's structure and ground state.", "A partly filled 5f shell has several states in r²SCAN, and a calculation can end in one that is up to 0.1 eV per atom above the lowest, with another gap and another ranking of the magnetic orders.", "r²SCAN puts the filled 5f levels of plutonium too high and the empty ones too low, so the real gap may be much wider than r²SCAN's.", "r²SCAN+rVV10 can choose the wrong magnetic order, or give one to a crystal that really has none."], "caution": "Some of these results are doubtful; see the notes after them.", "values": {"refractive_index_at_long_wavelengths": 2.3, "electronic_permittivity": 5.3, "refractive_index_at_589_nm": 2.71, "refractive_index_at_589_nm_by_polarisation": {"nearly perpendicular to the ab plane": 2.27, "along b": 2.77, "at 3° from a": 3.03}, "birefringence_at_long_wavelengths": 0.294, "birefringence_at_589_nm": 0.759, "abbe_number": null, "onset_of_direct_absorption_at_1_per_μm_eV": 1.85, "onset_above_band_gap_eV": 0.2, "onset_of_direct_absorption_at_10_per_μm_eV": 2.14, "direct_absorption_at_589_nm_per_μm": 7.8, "efficiency_of_an_ideal_solar_cell_0.5_μm_thick_by_direct_absorption_percent": 23.1}, "structure": {"cell": {"a": 6.961, "b": 12.272, "c": 7.889, "beta": 107.33}, "sites": [["Rb", "2a", 0, 0, 0], ["Rb", "4g", 0, 0.343, 0], ["Li", "2d", 0, 0.5, 0.5], ["Pu", "4h", 0, 0.1669, 0.5], ["S", "4i", 0.2164, 0, 0.6861], ["S", "8j", 0.239, 0.3241, 0.6938]], "relaxed_in": "r²SCAN+rVV10", "starting_structure": "a calculated one from the Alexandria database"}, "ground_state": {"method": "r²SCAN+rVV10", "program": "dft", "energy_above_hull_meV_per_atom": 17, "magnetic_order": "ferromagnetic", "kind_of_order_is_decided_in_this_method": false}, "notes_on_the_results": {"notes": ["Every transition is moved up by 1.14 eV, which makes the least direct gap 1.77 eV, as in HSE06. The band gap in HSE06 is 1.65 eV, and without phonons nothing is absorbed between the two.", "The transition across r²SCAN+rVV10's least direct gap, at the zone-boundary point k = (0, 1, 0), is forbidden or nearly so: its Kane energy 2|p|²/m is under 0.01 eV. The first transition at that point whose mean Kane energy is 1 eV or more lies 2.10 eV higher.", "Some polarisation reaches 1 per μm at 1.82 eV, and at 2.09 eV all of them do, a spread of 0.27 eV. The first polarisation lies along b and the last perpendicular to the ab plane, 90° apart.", "Up to 9 eV, the mean ε₂, smoothed by 0.1 eV, has peaks of 2.6 at 2.2 eV, 2.6 at 3.0 eV, 5.0 at 5.1 eV and 4.4 at 6.3 eV.", "Light of 589 nm lies above the direct gap, so the index there is the real part of a complex one, which we haven't tested and which can change fast with the wavelength. The mean index doesn't rise from 656 nm to 486, where it is 2.79 and 2.41, so it has no Abbe number.", "Sunlight (AM1.5G) offers 24.1 mA/cm² above the band gap of 1.65 eV, of which a film 500 nm thick on a mirror, with no reflection at its front, absorbs 18.7 by direct transitions. With only the radiative loss of a perfect absorber with that gap, a film's efficiency would be 23.1%. That is as uncertain as the absorption near the edge.", "The shift exceeds the gap that it corrects, so the strength of the absorption near the edge is uncertain. Where that absorption is strong, the index is uncertain too, even at long wavelengths. In a magnet one shift for all transitions is crude, and those within an ion's own shell, which colour many such crystals, are missing. With Pu, spin–orbit coupling could lower the edge by anything from almost nothing to about 1.2 eV, and no value from this spectrum is corrected for that. If p, d or f levels of Pu form a band edge, spin–orbit coupling mixes them, which can brighten a weak or forbidden transition, though not one that parity forbids, and can shrink the spread between polarisations. r²SCAN+rVV10 misplaces the f levels of Pu, so the transitions from or to them are unreliable.", "The remaining notes are on the crystal's structure and ground state.", "The ground state's moments on plutonium are the spins alone, without the orbital moments that spin–orbit coupling brings. The real moments on plutonium, and their order, may be quite different, or they may vanish.", "The magnetic order is undecided, since the lowest states are too close to rank with confidence."]}, "run_times": {"this_property": ["HSE06 single point with band energies, 2 runs (12 atoms, 3×3×3 k-mesh, bands at 5 k-points, spin-polarised): 5.5 to 9.0 min each on 16 vCPUs (Intel Xeon).", "PBEsol+U single point, 2 runs (12 atoms, 12 k-points, spin-polarised): 15 s to 2.5 min each on 4 vCPUs (Intel Xeon).", "PBEsol+U search for the lowest filling of the orbitals (12 atoms, 12 k-points, spin-polarised, light settings): 8.1 min on 4 vCPUs (Intel Xeon).", "r²SCAN+rVV10 single point with independent-particle optics, 2 runs (12 atoms, 160 k-points, spin-polarised): 49 s (1 k-point for the optics, 43 empty bands) and 11 min (82 empty bands, k·p interpolation between the k-points) on 16 vCPUs.", "Together these used 7.8 vCPU-hours."]}}